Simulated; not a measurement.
{"material": "amorphous SiO₂/largely crystalline HfO₂ with an oxide layer of 50% Sr and 50% Ti", "family": "dipole layers between amorphous silica and largely crystalline hafnia", "design": {"dopant": "Sr", "codopant": "Ti", "share": 50}, "added_cations_1e14_per_cm2": {"Sr": 3.63, "Ti": 3.63}, "method": "Learned potentials made this structure. NEP89 quenched the two films, and PET-MAD relaxed them, and then, with every mass set to 25 u, melted the middle of the stack at 5000 K, held it at 3200 K for 4.5 ps, cooled it to 1400 K in 9 ps and then to 100 K, and relaxed it. r²SCAN at 500 eV (PAW, Γ point, dipole correction) then relaxed it for up to 12 steps, towards 0.12 eV/Å. Atoms tagged 0 stayed where the potentials put them, and those tagged 2 moved as one body. The undoped stacks' and crystalline oxides' values were calculated beforehand in the DFT code, with the same PAW files. A threshold shift is the vacuum step of a blank, which is the same stack with a layer of HfO₂, less this stack's.", "check_against_measurements": "This method missed its check: for six elements, differences between mean shifts were 0.32 V off, where 0.25 was allowed and predicting no change gives 0.44. That supports a large change's direction, and not its size. The other quantities are unchecked. Measured with Sr alone, in other stacks: the most negative of five caps of unknown dose (Kirsch et al., Applied Physics Letters, 2008), whose shifts were 0.25 to 0.6 V in size (Sivasubramani et al., VLSI Symposium 2007). Measured with Ti alone, in other stacks: about +0.25 V for 1 nm of its oxide (Maeng et al., Applied Physics Letters 96, 082905, 2010).", "limits": "There is no silicon channel, gate metal or fixed charge, and the layer was put at the interface by hand. The potentials have no explicit long-range electrostatics. PET-MAD's energies favour large dipoles more than r²SCAN's do, so it probably exaggerates differences between layers. The slab's free faces can set its gap. The melt's height is fixed by an assumed volume for each oxide, which the added thickness mostly repeats.", "note": "This is one small glass. Its step scatters from glass to glass by 0.6 to 1.2 V, depending on the layer, so only the mean of many is a prediction. A state's shares are as the DFT code divides it among the atoms, and another division would give other shares.", "zero_of_the_shifts": "The blank only adds HfO₂ to HfO₂, which should shift nothing, yet its vacuum step lies 0.26 ± 0.05 V from that of the stack with no layer, for an unknown cause. So the zero of these shifts is unsure by about that much, and those from the blank were mostly more negative than the measured ones.", "threshold_shift_of_all_cells_V": {"mean": -0.597, "standard_error": 0.075, "cells": 128, "mean_from_the_stack_with_no_layer": -0.332}, "r2SCAN": {"vacuum_step_hafnia_less_silica_eV": -0.331, "slab_gap_eV": 3.419, "highest_filled_state_shares": {"O": 0.96, "Si": 0.0, "Hf": 0.04, "Sr": 0.0, "Ti": 0.0}, "lowest_empty_state_shares": {"O": 0.23, "Si": 0.0, "Hf": 0.05, "Sr": 0.0, "Ti": 0.71}, "threshold_shift_V": -1.262, "largest_force_left_eV_per_angstrom": 0.115, "dopants": {"Sr": {"effective_coordination_number": 5.57, "oxygen_bond_angstrom": 2.563, "share_of_its_oxygens_on_Si": 0.42, "share_of_its_oxygens_on_Hf": 0.53}, "Ti": {"effective_coordination_number": 4.75, "oxygen_bond_angstrom": 1.898, "share_of_its_oxygens_on_Si": 0.25, "share_of_its_oxygens_on_Hf": 0.56}}, "Si_O_Si_bridges": 44, "oxygens_on_one_Si": 8, "O_O_bonds": 0}, "structure_from_the_learned_potentials": {"cell_angstrom": [10.5, 10.5, 29.0], "elements": "O O O Si O O Si O O Si Si Si O O Si Si O Si O Si O Si Si Si O O Si O Si O O O Si Si O O Si O O Si O O Si O O O O O O O O O O Si O Si Si O O Si O O O O O O O O Si O O O O O O O Hf Hf Hf Hf Hf Hf O Hf O Hf O O O O Hf O Hf O O O Hf O O Hf O O O O O O Hf Hf O O O O Hf Hf O O O O O O O O O O Hf O O O O O Hf Hf Hf Hf O Hf O Hf O O O O O Hf Sr O O O O O Sr Ti O O O Ti O O Sr Ti O Sr O Ti", "tags": "10010000100000111011110111110010001010000100001011110011000110000111010121122221211111121222112222112211111121212121211121222121221122221212122111111111111111111111", "positions_angstrom": [[2.913, 1.887, 12.362], [1.394, 6.51, 7.486], [8.62, 4.161, 5.229], [0.803, 5.814, 10.483], [8.257, 10.079, 8.768], [5.277, 7.773, 5.7], [3.845, 8.242, 6.268], [9.301, 0.424, 6.667], [4.99, 8.25, 10.276], [4.896, 7.31, 8.979], [1.675, 0.043, 8.854], [8.517, 4.153, 8.357], [9.757, 8.275, 7.4], [2.667, 0.768, 7.817], [8.467, 9.929, 10.371], [7.148, 2.221, 11.156], [6.219, 2.189, 12.473], [6.628, 7.547, 6.554], [4.247, 5.923, 9.568], [3.472, 0.969, 11.139], [4.108, 1.949, 9.996], [7.639, 7.696, 12.031], [4.367, 3.67, 6.271], [4.754, 8.693, 11.84], [9.873, 9.85, 11.262], [10.163, 5.208, 11.485], [8.568, 4.914, 11.227], [0.796, 9.05, 13.56], [2.022, 5.938, 6.103], [6.277, 7.185, 8.121], [7.838, 8.448, 10.616], [3.202, 4.806, 6.137], [3.911, 0.792, 6.807], [8.727, 9.536, 7.318], [6.475, 2.658, 9.726], [3.847, 7.892, 7.872], [9.882, 9.398, 12.883], [3.892, 2.138, 5.849], [4.679, 3.568, 7.861], [0.535, 7.675, 8.206], [0.061, 2.708, 6.397], [8.311, 3.339, 11.568], [7.195, 4.681, 5.899], [7.486, 8.92, 6.486], [1.434, 8.998, 8.45], [0.747, 5.16, 5.387], [8.878, 8.103, 12.992], [3.81, 9.864, 6.026], [0.085, 6.951, 9.595], [7.745, 0.734, 10.993], [6.24, 8.299, 12.587], [4.492, 10.31, 11.699], [7.202, 4.192, 7.437], [10.064, 4.243, 6.048], [7.664, 6.058, 11.947], [3.16, 5.36, 10.619], [5.148, 2.332, 8.789], [7.341, 6.294, 5.838], [0.371, 0.977, 8.653], [6.286, 2.487, 14.097], [2.229, 0.192, 10.373], [2.702, 7.331, 5.514], [9.688, 4.899, 7.5], [8.979, 2.593, 8.473], [5.714, 4.137, 5.421], [1.827, 4.682, 9.844], [3.885, 4.546, 11.79], [8.28, 5.033, 9.659], [9.943, 1.676, 7.522], [3.785, 7.924, 12.813], [5.21, 1.019, 7.802], [4.26, 9.101, 17.782], [9.899, 0.885, 23.771], [7.205, 8.832, 15.58], [8.25, 8.967, 18.112], [1.15, 3.278, 21.755], [2.902, 4.696, 22.237], [1.15, 2.033, 23.343], [8.155, 7.278, 23.346], [8.571, 4.353, 15.785], [6.402, 4.697, 22.236], [8.326, 7.827, 19.693], [4.735, 2.737, 14.495], [8.095, 3.436, 19.535], [2.284, 4.473, 19.926], [8.46, 7.466, 16.494], [6.133, 7.258, 19.385], [8.161, 8.527, 21.764], [9.82, 8.96, 15.789], [1.151, 5.806, 21.956], [9.902, 9.942, 22.249], [1.153, 8.528, 21.763], [0.87, 2.828, 19.742], [9.941, 4.512, 20.13], [9.905, 8.574, 23.726], [2.901, 8.576, 23.719], [8.151, 2.031, 23.341], [2.899, 3.328, 23.712], [10.017, 3.0, 15.42], [8.292, 10.473, 15.477], [9.9, 3.327, 23.717], [4.65, 0.558, 21.953], [6.989, 1.816, 19.009], [4.997, 4.122, 17.416], [6.595, 4.666, 19.972], [2.501, 7.33, 19.188], [4.865, 8.792, 19.658], [1.084, 5.678, 18.937], [4.653, 5.81, 21.948], [1.276, 0.662, 15.471], [6.398, 3.327, 23.707], [9.792, 9.718, 20.102], [2.899, 9.944, 22.246], [6.269, 5.601, 18.064], [2.906, 6.133, 23.765], [1.513, 1.458, 18.478], [8.153, 0.554, 21.957], [7.827, 4.002, 17.598], [1.371, 9.038, 17.544], [2.023, 5.908, 17.101], [2.9, 0.888, 23.768], [2.616, 8.209, 15.532], [1.149, 0.556, 21.958], [4.648, 3.284, 21.753], [6.4, 9.945, 22.245], [6.538, 9.804, 20.064], [6.402, 6.134, 23.764], [8.955, 0.857, 17.124], [8.157, 3.278, 21.755], [8.153, 5.807, 21.953], [1.195, 8.932, 19.563], [8.373, 0.412, 18.977], [4.649, 2.034, 23.337], [4.654, 7.28, 23.343], [9.902, 6.132, 23.769], [9.902, 4.693, 22.241], [6.974, 6.097, 16.118], [1.153, 7.279, 23.348], [4.49, 6.556, 17.149], [6.404, 8.576, 23.717], [2.966, 9.749, 20.163], [4.652, 8.532, 21.761], [6.398, 0.887, 23.766], [0.979, 2.316, 16.718], [0.478, 1.98, 13.268], [10.381, 7.268, 19.551], [0.48, 3.862, 17.997], [2.072, 6.48, 11.307], [7.296, 3.718, 14.383], [9.587, 6.05, 15.6], [1.805, 6.634, 13.778], [3.422, 3.581, 13.323], [9.55, 1.905, 19.742], [8.281, 6.419, 18.28], [1.773, 3.961, 13.6], [1.102, 9.386, 15.636], [3.775, 5.258, 14.744], [2.731, 3.136, 16.41], [5.232, 7.424, 14.83], [3.53, 4.857, 16.492], [9.219, 0.184, 13.666], [4.91, 1.822, 17.04], [6.739, 1.244, 15.07], [3.02, 7.768, 17.336]]}, "structure_after_r2SCAN": {"cell_angstrom": [10.5, 10.5, 29.0], "elements": "O O O Si O O Si O O Si Si Si O O Si Si O Si O Si O Si Si Si O O Si O Si O O O Si Si O O Si O O Si O O Si O O O O O O O O O O Si O Si Si O O Si O O O O O O O O Si O O O O O O O Hf Hf Hf Hf Hf Hf O Hf O Hf O O O O Hf O Hf O O O Hf O O Hf O O O O O O Hf Hf O O O O Hf Hf O O O O O O O O O O Hf O O O O O Hf Hf Hf Hf O Hf O Hf O O O O O Hf Sr O O O O O Sr Ti O O O Ti O O Sr Ti O Sr O Ti", "tags": "10010000100000111011110111110010001010000100001011110011000110000111010121122221211111121222112222112211111121212121211121222121221122221212122111111111111111111111", "positions_angstrom": [[2.833, 1.95, 12.31], [1.394, 6.51, 7.486], [8.62, 4.161, 5.229], [0.784, 5.784, 10.447], [8.257, 10.079, 8.768], [5.277, 7.773, 5.7], [3.845, 8.242, 6.268], [9.301, 0.424, 6.667], [4.958, 8.31, 10.22], [4.896, 7.31, 8.979], [1.675, 0.043, 8.854], [8.517, 4.153, 8.357], [9.757, 8.275, 7.4], [2.667, 0.768, 7.817], [8.39, 9.923, 10.354], [7.107, 2.227, 11.119], [6.101, 2.26, 12.364], [6.628, 7.547, 6.554], [4.242, 5.929, 9.542], [3.441, 1.017, 11.136], [4.1, 1.974, 9.982], [7.576, 7.705, 11.996], [4.367, 3.67, 6.271], [4.696, 8.746, 11.778], [9.827, 9.856, 11.153], [10.14, 5.184, 11.447], [8.536, 4.912, 11.217], [0.729, 9.128, 13.413], [2.022, 5.938, 6.103], [6.277, 7.185, 8.121], [7.771, 8.436, 10.57], [3.202, 4.806, 6.137], [3.911, 0.792, 6.807], [8.727, 9.536, 7.318], [6.491, 2.668, 9.671], [3.847, 7.892, 7.872], [9.807, 9.468, 12.776], [3.892, 2.138, 5.849], [4.679, 3.568, 7.861], [0.535, 7.675, 8.206], [0.061, 2.708, 6.397], [8.299, 3.323, 11.537], [7.195, 4.681, 5.899], [7.486, 8.92, 6.486], [1.434, 8.998, 8.45], [0.747, 5.16, 5.387], [8.818, 8.161, 12.929], [3.81, 9.864, 6.026], [0.064, 6.933, 9.573], [7.658, 0.721, 10.977], [6.167, 8.3, 12.522], [4.481, 10.371, 11.679], [7.202, 4.192, 7.437], [10.064, 4.243, 6.048], [7.644, 6.066, 11.927], [3.14, 5.35, 10.57], [5.148, 2.332, 8.789], [7.341, 6.294, 5.838], [0.371, 0.977, 8.653], [6.155, 2.619, 13.972], [2.225, 0.201, 10.364], [2.702, 7.331, 5.514], [9.688, 4.899, 7.5], [8.979, 2.593, 8.473], [5.714, 4.137, 5.421], [1.805, 4.658, 9.793], [3.89, 4.534, 11.713], [8.255, 5.035, 9.648], [9.943, 1.676, 7.522], [3.679, 7.988, 12.698], [5.21, 1.019, 7.802], [4.068, 9.258, 17.528], [9.636, 1.085, 23.498], [7.071, 9.004, 15.343], [8.021, 9.151, 17.859], [0.887, 3.478, 21.482], [2.639, 4.895, 21.963], [0.887, 2.232, 23.07], [7.893, 7.477, 23.073], [8.412, 4.518, 15.571], [6.139, 4.896, 21.963], [8.095, 8.016, 19.445], [4.617, 2.837, 14.416], [7.857, 3.617, 19.288], [2.046, 4.663, 19.667], [8.291, 7.626, 16.268], [5.93, 7.446, 19.156], [7.898, 8.726, 21.491], [9.688, 9.102, 15.594], [0.888, 6.006, 21.683], [9.64, 10.141, 21.976], [0.89, 8.727, 21.49], [0.615, 3.005, 19.484], [9.706, 4.704, 19.844], [9.643, 8.773, 23.452], [2.638, 8.775, 23.446], [7.888, 2.23, 23.068], [2.636, 3.528, 23.438], [9.83, 3.158, 15.157], [8.188, 10.618, 15.285], [9.637, 3.526, 23.443], [4.388, 0.757, 21.679], [6.755, 2.0, 18.722], [4.796, 4.278, 17.229], [6.354, 4.845, 19.717], [2.267, 7.507, 18.958], [4.637, 8.96, 19.407], [0.847, 5.854, 18.683], [4.39, 6.01, 21.675], [1.107, 0.834, 15.22], [6.136, 3.526, 23.434], [9.546, 9.901, 19.839], [2.636, 10.143, 21.972], [6.061, 5.787, 17.84], [2.643, 6.332, 23.491], [1.246, 1.616, 18.235], [7.89, 0.753, 21.684], [7.632, 4.172, 17.353], [1.206, 9.227, 17.306], [1.827, 6.08, 16.848], [2.638, 1.087, 23.494], [2.474, 8.366, 15.327], [0.886, 0.755, 21.685], [4.386, 3.483, 21.48], [6.138, 10.144, 21.972], [6.279, 10.01, 19.786], [6.14, 6.333, 23.49], [8.83, 1.031, 16.921], [7.894, 3.478, 21.482], [7.891, 6.006, 21.679], [0.957, 9.122, 19.314], [8.145, 0.592, 18.736], [4.387, 2.233, 23.064], [4.391, 7.479, 23.07], [9.639, 6.331, 23.496], [9.64, 4.893, 21.968], [6.808, 6.265, 15.885], [0.89, 7.478, 23.074], [4.295, 6.707, 16.964], [6.141, 8.775, 23.443], [2.723, 9.939, 19.892], [4.389, 8.732, 21.487], [6.136, 1.086, 23.492], [0.776, 2.47, 16.473], [0.312, 2.154, 13.022], [10.15, 7.466, 19.253], [0.265, 4.031, 17.726], [2.053, 6.463, 11.247], [7.124, 3.891, 14.18], [9.44, 6.206, 15.4], [1.624, 6.708, 13.708], [3.307, 3.693, 13.267], [9.299, 2.089, 19.52], [8.067, 6.591, 18.052], [1.633, 4.1, 13.389], [0.973, 9.551, 15.425], [3.629, 5.357, 14.56], [2.533, 3.287, 16.173], [5.052, 7.61, 14.73], [3.343, 4.991, 16.314], [9.144, 0.287, 13.484], [4.773, 1.962, 16.955], [6.655, 1.396, 14.922], [2.814, 7.922, 17.128]]}, "run_times": ["melt and quench of 2 cells with the learned potential PET-MAD, 64 runs (164 atoms): 2,207 to 5,026 s each on 4 vCPUs (AMD EPYC, Intel Xeon).", "r²SCAN relaxation, 128 runs (164 atoms): 118 to 1,129 s each on 16 vCPUs (AMD EPYC, Intel Xeon).", "HSE06 single point, 4 runs (164 atoms): 443 to 894 s each on 16 vCPUs (AMD EPYC, Intel Xeon)."]}